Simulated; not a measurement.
{"step": "cyclo[C(CH2CH3)(SiH3)CHCHCHCH]* → cyclo[C(CH2CH3)(SiH2)CHCHCHCH]* + H*", "face": "IrSi(011)", "about": "Part of a network of reactions for the thermal atomic layer deposition of IrSi on itself. The slab was cut from the crystal at rev-vdW-DF2's lattice (a = 5.556, b = 3.295, c = 6.265 Å), and is 7.4 Å thick, with its lowest 50% of atoms held and Si outermost. In rev-vdW-DF2 it had the lowest surface energy, by only 1 to 3%, of 38 endings of 9 low-index faces that aren't polar, each in its smallest cell, at chemical potentials midway between those of the film's equilibria with its two neighbouring solids. In rev-vdW-DF2's tests of this slab with Cl, CO and an adatom, a finer k-mesh than the energies' moved an energy of adsorption by up to 0.03 eV (1.6%), and more held layers by 0.07 eV (4.1%), where the percentages are of those energies' mean size.", "method": "Plane-wave PAW DFT in our DFT code. rev-vdW-DF2 made the structures and vibrations, from starts that learned potentials proposed, and r²SCAN+rVV10, optB88-vdW and RPBE are single points on those structures. optB88-vdW is close kin to rev-vdW-DF2, so their agreement shows little, and RPBE has no dispersion, so it binds large fragments too weakly. A star marks what is adsorbed. Each fragment is alone in its cell on a clean face, where a film that grows is crowded and rough. Energies are electronic, with no zero-point energy unless they say so. The slab is Ir48Si48, with its lowest 48 atoms held, in a cell of 1.57 nm² by 27.5 Å, with a dipole correction. Its k-mesh is 2×2 shifted for structures and 2×2 shifted for energies, which are extrapolated from a Gaussian smearing of 0.2 eV. Each energy had a search for lower electronic states. rev-vdW-DF2's also tested for a magnet, and the other methods have spin only where it found one. Wavenumbers are with the slab held still, so by the reduced mass the stretch of a bond to one of its atoms is too low, by up to about half where that atom is much the lighter. Reactants and products are each at their lowest found, and apart, from runs that aren't among those timed here. For a metal complex that any cycle doses, a whole silane, H2, O2, O3 and N2O, that is only among the forms in which it lands from the gas. Free molecules and solids were relaxed in rev-vdW-DF2 too, in cells and meshes of their own, and each method has one cutoff for them and the slab. Atoms count as bonded within 1.22 times the sum of their covalent radii plus 0.1 Å, and hollows of different stacking aren't told apart.", "search": "The learned potential PET-MAD began 54 scans and 120 guesses with the bonds half made, and refined the lowest, which it also tried at 72 other places. Another learned potential climbed from 32 copies of the lowest tops. DFT tried 2 of the lowest paths, and a lower one may exist. Moves between sites and conformers are taken to be faster than the step. One calculator jumped between all these structures, which is the likely cause of any warning on its trajectory's energy. This is a second and harder search, whose top is given in place of the first one's.", "known_errors": ["Against 15 barriers of small molecules on Ru, Rh, Ir and NiAl, derived from measurements (three are those of functionals that match molecular beams, one of them RPBE), the mean absolute error was 0.41 eV (46% of the mean size) in rev-vdW-DF2, 0.50 (55%) in r²SCAN+rVV10, 0.35 (39%) in optB88-vdW and 0.16 (18%) in RPBE. On average rev-vdW-DF2 put the 7 from the gas 0.56 eV (77%) too low, the 5 splittings on the surface 0.29 eV (31%) too low and the 3 recombinations 0.28 eV (22%) too high. In rev-vdW-DF2, 29 differences between them of over 0.2 eV (0.87 on average) were 58% off, and 86% had the right sign. So rev-vdW-DF2 missed our pass mark (0.2 eV and 25%, with differences under 50% off and 85% right in sign). RPBE met it. Trends between faces are barely tested. No measured case had a halogen, a precursor or a large ligand, or was on Mo or a silicide.", "A random 162 steps were searched again on PET-MAD alone, about three times as hard and from another seed. In rev-vdW-DF2 its top was over 0.1 eV lower (about 14% of a typical barrier) in 24, and that much higher in 11. Only 10 of the lower ones were converged saddles that lead to the products, and those were at most 0.5 eV lower.", "As a test of the program alone, VASP made r²SCAN+rVV10 single points on the same structures for 1099 steps of smaller fragments without spin. Its barriers differed from our DFT code's by a mean 0.004 eV (0.6% of their mean size), and by at most 0.03."], "outcome": "The top is a saddle that was converged on DFT's forces, with a negative curvature along its mode. DFT relaxations from its two sides gave the structures before and after it. Those could stop at 0.05 eV/Å, so either may be a shelf and no true minimum.", "top_above_the_reactants_eV": {"rev-vdW-DF2": 0.98, "r²SCAN+rVV10": 0.94, "optB88-vdW": 1.13, "RPBE": 1.07, "range": "0.19 eV, 18% of their mean size (0.19 eV without RPBE)"}, "top_above_the_free_molecule_eV": {"rev-vdW-DF2": -0.78, "r²SCAN+rVV10": -1.17, "optB88-vdW": -0.54, "RPBE": 0.95, "range": "2.12 eV, 247% of their mean size (0.63 eV without RPBE)", "signs": "differ, but only by RPBE's"}, "reaction_energy_eV": {"rev-vdW-DF2": -1.47, "r²SCAN+rVV10": -1.77, "optB88-vdW": -1.2, "RPBE": -1.32, "range": "0.57 eV, 40% of their mean size (0.57 eV without RPBE)", "signs": "agree"}, "rates": {"about": "By transition-state theory, at kT/h over the highest in free energy of the top and the two sides, with no tunnelling, diffusion or count of equivalent paths. Where two fragments meet, a constant is per site, and is to be multiplied by both coverages. The adsorbate's atoms vibrate harmonically on a rigid slab, with imaginary modes and those under 50 cm⁻¹ raised to that, which understates the entropy of what is loosely bound.", "°C": [200, 300, 400], "forward": {"rev-vdW-DF2_zero_point_change_to_the_top_eV": -0.01, "rev-vdW-DF2_prefactor_over_the_top_at_300_°C_per_s": "1.2e+12", "log10_rate_constant_per_s": {"rev-vdW-DF2": [1.7, 3.6, 4.8], "r²SCAN+rVV10": [2.2, 3.9, 5.1], "optB88-vdW": [0.2, 2.2, 3.7], "RPBE": [0.8, 2.7, 4.1], "range": [2.0, 1.7, 1.4], "range_without_RPBE": [2.0, 1.7, 1.4]}}, "backward": {"rev-vdW-DF2_zero_point_change_to_the_top_eV": 0.03, "rev-vdW-DF2_prefactor_over_the_top_at_300_°C_per_s": "7.0e+12", "log10_rate_constant_per_s": {"rev-vdW-DF2": [-13.5, -8.9, -5.7], "r²SCAN+rVV10": [-16.3, -11.2, -7.6], "optB88-vdW": [-12.3, -7.9, -4.8], "RPBE": [-13.0, -8.5, -5.3], "range": [4.0, 3.3, 2.8], "range_without_RPBE": [4.0, 3.3, 2.8]}}, "from_the_gas": {"about": "Of an ideal gas that is trapped at every collision, and then either leaves or takes this step, on 15 sites a nm².", "collisions_per_site_and_s_at_10_Pa": [7200.0, 6600.0, 6100.0], "log10_chance_per_collision": {"rev-vdW-DF2": [-0.1, -0.6, -1.4], "r²SCAN+rVV10": [0.0, 0.0, 0.0], "optB88-vdW": [-1.6, -2.6, -3.2], "RPBE": [-17.5, -15.7, -14.4], "range": [17.5, 15.7, 14.4], "range_without_RPBE": [1.6, 2.6, 3.2]}}}, "in_rev-vdW-DF2": {"apart": {"cyclo[C(CH2CH3)(SiH3)CHCHCHCH]*": "C to 1 Si (×2); C to 1 Ir (×2)", "cyclo[C(CH2CH3)(SiH2)CHCHCHCH]*": "Si to 2 Ir; H to 1 Ir; C to 1 Si (×2); C to 1 Ir", "H*": "H to 1 Ir"}, "along_the_path": {"before": {"eV_against_the_top_on_the_structures_mesh": -0.26, "parting_Si9–H11_Å": 1.5, "bonded": "C to 1 Ir (×3); C to 1 Si"}, "top": {"eV_against_the_top_on_the_structures_mesh": 0.0, "parting_Si9–H11_Å": 1.65, "bonded": "Si to 1 Si; H to 1 Si; C to 1 Ir (×3); C to 1 Si"}, "after": {"eV_against_the_top_on_the_structures_mesh": -1.54, "parting_Si9–H11_Å": 2.81, "bonded": "Si to 1 Ir and 1 Si; H to 1 Si; C to 1 Ir (×3); C to 1 Si"}}, "at_the_top": {"bonds_to_the_slab_Å": {"Si9–Si(s)": [2.81], "H11–Si(s)": [1.67], "C13–Ir(s)": [2.28], "C15–Ir(s)": [2.34], "C17–Ir(s)": [2.24], "C19–Si(s)": [1.89]}, "own_bonds_Å": {"C1–C5": 1.53, "C5–C8": 1.56, "C8–Si9": 1.91, "Si9–H10": 1.51, "Si9–H11": 1.65, "Si9–H12": 1.49, "C8–C13": 1.53, "C13–C15": 1.41, "C15–C17": 1.47, "C8–C19": 1.55, "C17–C19": 1.56}, "bader_charge_e": -0.82, "bader_charges_e": {"C1": 0.03, "C5": 0.05, "C8": -0.62, "Si9": 2.49, "C13": -0.1, "C15": -0.07, "C17": -0.1, "C19": -0.61}, "work_function_eV": {"clean": 4.95, "with_it": 4.24}, "d_band_centre_of_the_bonded_atoms_when_clean_eV": -2.11, "largest_move_of_a_slab_atom_Å": 0.25, "wavenumbers_cm-1": "278i 76 90 124 133 164 188 231 265 291 314 335 375 416 483 518 572 618 677 731 737 746 778 839 852 879 901 922 942 949 976 997 1015 1028 1059 1101 1109 1169 1193 1212 1264 1294 1311 1366 1375 1431 1452 1455 1494 2079 2120 2912 2945 2953 3007 3015 3015 3016 3069 3102", "structure_Å": "C1 0.00 0.00 4.75; H2 -0.83 0.60 4.34; H3 -0.17 -0.10 5.83; H4 0.93 0.57 4.61; C5 0.06 -1.38 4.10; H6 0.77 -2.03 4.64; H7 -0.93 -1.87 4.20; C8 0.43 -1.42 2.58; Si9 2.26 -0.94 2.34; H10 2.78 -0.25 3.57; H11 2.03 0.56 1.69; H12 3.28 -1.99 2.04; C13 -0.46 -0.45 1.81; H14 -0.50 0.61 2.07; C15 -1.62 -1.14 1.41; H16 -2.60 -0.67 1.34; C17 -1.49 -2.59 1.53; H18 -2.27 -3.11 2.11; C19 0.00 -2.78 1.97; H20 0.19 -3.65 2.60; Si(s) 1.76 0.59 0.04; Ir(s) -0.32 -0.60 -0.46; Ir(s) -1.81 -3.16 -0.61; Si(s) 0.58 -2.92 0.17"}}, "notes": ["cyclo[C(CH2CH3)(SiH3)CHCHCHCH]* is taken as it lands from the gas, with no full bond from its Si to the slab. A form with one may be much lower, and may be the one in which it lands on another face."], "doubts": ["Some of these results are doubtful; see the notes after them."], "notes_on_the_results": {"doubts": ["On PET-MAD the molecule broke as it landed in 21 of 112 tries, so it probably also has a faster way to split than this one."]}, "run_times": ["a search for a fragment's poses with the learned potential PET-MAD (116 atoms): 6,801 s on 16 vCPUs (AMD EPYC 9755).", "a search for a step's saddles with the learned potential PET-MAD (116 atoms): 7,897 s on 16 vCPUs (AMD EPYC 9755).", "rev-vdW-DF2 search for a saddle and its ends in our DFT code, with the learned potential PET-MAD choosing the steps (116 atoms): 2,240 s on 16 vCPUs (AMD EPYC 9755).", "rev-vdW-DF2 relaxation of a slab in our DFT code (96 atoms): 55 s on 16 vCPUs (AMD EPYC).", "rev-vdW-DF2 single point on a slab in our DFT code, with a search for lower electronic states, 3 runs (96 to 116 atoms): 26 to 592 s each on 16 vCPUs (AMD EPYC, AMD EPYC 9755).", "r²SCAN+rVV10 single point on a slab in our DFT code, with a search for lower electronic states, 2 runs (96 to 116 atoms): 161 to 324 s each on 16 vCPUs (AMD EPYC, AMD EPYC 9755).", "optB88-vdW single point on a slab in our DFT code, with a search for lower electronic states, 2 runs (96 to 116 atoms): 31 to 81 s each on 16 vCPUs (AMD EPYC, AMD EPYC 9755).", "RPBE single point on a slab in our DFT code, with a search for lower electronic states, 2 runs (96 to 116 atoms): 26 to 64 s each on 16 vCPUs (AMD EPYC, AMD EPYC 9755).", "searches for saddles and their ends with a learned potential, and not DFT (116 atoms): 29 s on one shared H100.", "rev-vdW-DF2 force constants of an adsorbate by finite differences in our DFT code, 4 runs (116 atoms): 1,266 to 1,642 s each on 16 vCPUs (AMD EPYC 9755, Intel Xeon Platinum 8488C)."]}